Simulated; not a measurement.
{"formula": "Rb2LiVS4", "space_group": "Fddd", "property": "band gap under pressure", "method": {"name": "r²SCAN+rVV10, from cells of slightly less and more volume with the shape and atoms relaxed, at 0 K", "program": "dft", "known_error": "In our tests of r²SCAN on nine mostly stiff crystals without moments, the gap's dE/d ln V was on average 1.0 eV from the measured one and its dE/dP 7 meV per GPa, though a soft crystal's error per GPa can be many times that."}, "notes": ["The remaining notes are on the crystal's structure and ground state.", "The gap in r²SCAN+rVV10 is typically 20 to 30% too narrow, by our tests."], "caution": "Some of these results are doubtful; see the notes after them.", "values": {"gap_slope_with_pressure_meV_per_GPa": -44.2, "gap_slope_with_log_volume_eV": 0.81, "least_direct_gap_slope_with_log_volume_eV": 0.81, "hydrostatic_bulk_modulus_GPa": 18.3}, "structure": {"origin_choice": 2, "cell": {"a": 5.786, "b": 13.011, "c": 23.057}, "sites": [["Rb", "16g", 0.125, 0.125, 0.4463], ["Li", "8a", 0.125, 0.125, 0.125], ["V", "8b", 0.125, 0.125, 0.625], ["S", "32h", 0.0923, 0.28, 0.9283]], "relaxed_in": "r²SCAN+rVV10", "starting_structure": "a measured one from the Crystallography Open Database"}, "ground_state": {"method": "r²SCAN+rVV10", "program": "dft", "energy_above_hull_meV_per_atom": 0, "band_gap_eV": 1.8, "magnetic_order": "none"}, "notes_on_the_results": {"notes": ["With 2% less and more volume (steps of 0.02 in ln V), and the shape and atoms relaxed, the pressure changes by +0.38 and −0.35 GPa, which is a bulk modulus of 18.3 GPa. Each 1% of volume changes a by 0.22%, b by 0.45% and c by 0.34%.", "The r²SCAN+rVV10 gap changes by −17 meV when squeezed and by +16 meV when stretched, so dE/d ln V is 0.81 eV and dE/dP is −44.2 meV per GPa.", "The gap stays direct, so the least direct gap has nearly the same slope.", "A slope of under 1 eV in the volume is within the method's error, so even its sign is unsure."]}, "run_times": {"this_property": ["r²SCAN+rVV10 relaxation in a fixed cell, 6 runs (16 atoms, 120 k-points): from 12 s (1 step) to 23 s (4 steps) on 16 vCPUs (AMD EPYC), summing to 99 s.", "r²SCAN+rVV10 single point with band energies, 3 runs (16 atoms, 20 k-points, bands at 22 k-points): 7 to 8 s each on 16 vCPUs (AMD EPYC), summing to 23 s.", "Together these used 33 vCPU-minutes."]}}